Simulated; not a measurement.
{"formula": "Li4BeI6", "space_group": "Cc", "property": "orbital make-up of the electronic states", "method": {"name": "r²SCAN+rVV10, with Löwdin's projections of the states", "program": "our DFT code", "known_error": "In our tests on 61 crystals, our DFT code and VASP agreed within 0.05 eV on a centre and 1 point on a share nine times in ten, but another choice of orbitals often changes a share by 10 to 60% of itself, and typically moves a centre by 0.1 eV, or by 0.3 for an early metal's d and 0.7 for a metal's p."}, "notes": ["Our DFT code projects the states on free atoms' orbitals, made orthogonal by Löwdin's method, and our own script averages over energy, so counts and shares are approximate.", "A shell's centre is the mean energy of the middle 80% of its filled states, over all its element's atoms, and its marks are the means around their 10% and 90% points. Its count includes its share of the bonds, so a formally empty shell has one too.", "Energies are from the valence-band top, and states are counted down to −17 eV. A shell may have gaps between its marks, so its centre is a mean and needn't be a level. Weight in a distant band can pull a mark far out, and the centre too.", "The shares of the highest filled and the lowest empty state are means over any states that are degenerate with them. Those within 0.3 eV can differ, since a flatter band nearby can outweigh that state.", "These states are calculated without spin–orbit coupling, which would split I 5p.", "The remaining notes are on the crystal's structure and ground state.", "The gap of a halide in r²SCAN+rVV10 is typically 25 to 35% too narrow, by our tests.", "With spin–orbit coupling a gap in r²SCAN+rVV10 is usually too narrow, so it needn't be nearer the real one than the gap without."], "caution": "Some of these results are doubtful; see the notes after them.", "structure": {"cell": {"a": 13.718, "b": 7.885, "c": 13.704, "beta": 109.89}, "sites": [["Li", "4a", 0, 0.0682, 0], ["Li", "4a", 0.1398, 0.2825, 0.3443], ["Li", "4a", 0.3302, 0.3955, 0.6968], ["Li", "4a", 0.3482, 0.107, 0.0083], ["Be", "4a", 0.0769, 0.2356, 0.7599], ["I", "4a", 0.1397, 0.0144, 0.2029], ["I", "4a", 0.1297, 0.4813, 0.687], ["I", "4a", 0.1468, 0.2548, 0.9452], ["I", "4a", 0.3282, 0.2471, 0.5102], ["I", "4a", 0.3916, 0.2615, 0.2043], ["I", "4a", 0.4543, 0.2642, 0.8879]], "relaxed_in": "r²SCAN+rVV10", "starting_structure": "a calculated one from the Alexandria database"}, "values": {"filled_shells": {"I 5p": {"electrons_per_atom": 5.5, "centre_eV": -1.36, "lower_mark_eV": -2.8, "upper_mark_eV": -0.4}}, "shares_within_0.3_eV_of_the_valence_band_top_percent": {"I 5p": 98, "the rest": 2}, "shares_within_0.3_eV_of_the_conduction_band_bottom_percent": {"I 5p": 12, "the rest": 88}, "shares_of_the_highest_filled_state_percent": {"I 5p": 98, "the rest": 2}, "shares_of_the_lowest_empty_state_percent": {"I 5p": 10, "the rest": 90}}, "ground_state": {"method": "r²SCAN+rVV10", "program": "our DFT code", "energy_above_hull_meV_per_atom": 11, "magnetic_order": "none"}, "notes_on_the_results": {"notes": ["The rest of the states lies in shells that aren't named, such as most elements' outer s, or in no orbital, as between the atoms. At the conduction-band bottom it is so large that the named shells are a poor description. Most metals' empty p shells aren't projected on, so their neighbours' counts and shares take in part of that weight."]}, "run_times": {"this_property": ["Our DFT code, r²SCAN+rVV10 single point with density of states (22 atoms, 4×4×4 k-mesh, 9×9×9 k-mesh for the density of states): 3.7 min on 16 vCPUs (Intel Xeon)."]}}